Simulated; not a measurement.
{"formula": "NaGa(NH2)4", "space_group": "P2_1/c", "property": "spin–orbit splittings at the band edges", "method": {"name": "r²SCAN with spin–orbit coupling", "program": "dft", "known_error": "In our tests on 11 semiconductors with no atom heavier than tellurium, r²SCAN's split-off energies were typically 5% under the measured ones (in Carrier and Wei, arXiv:cond-mat/0403409), while its gaps are usually too narrow, and its spin splittings have had only one test against measurement (Sakano et al., arXiv:1205.3005)."}, "notes": ["The bands, and so the gap, were made self-consistent with spin–orbit coupling, with no atom moved.", "The crystal has an inversion, which with time reversal keeps every level twofold, so no band's spins are split.", "Coordinates of k are in the reciprocal axes of the conventional cell.", "The remaining notes are on the crystal's structure and ground state.", "The gap in r²SCAN+rVV10 is typically 20 to 30% too narrow, by our tests."], "caution": "The crystal's structure or ground state is in some doubt; see the notes after the results.", "structure": {"cell": {"a": 7.211, "b": 5.69, "c": 13.078, "beta": 94.91}, "sites": [["Na", "4e", 0.1888, 0.3241, 0.1725], ["Ga", "4e", 0.2776, 0.6597, 0.3568], ["N", "4e", 0.0834, 0.7581, 0.4402], ["N", "4e", 0.2294, 0.7456, 0.2154], ["N", "4e", 0.2508, 0.177, 0.8555], ["N", "4e", 0.5266, 0.7521, 0.403], ["H", "4e", 0.1117, 0.5757, 0.9657], ["H", "4e", 0.0967, 0.6602, 0.5056], ["H", "4e", 0.191, 0.2366, 0.918], ["H", "4e", 0.0984, 0.6931, 0.6962], ["H", "4e", 0.3181, 0.8692, 0.1918], ["H", "4e", 0.3718, 0.2681, 0.8535], ["H", "4e", 0.53, 0.5729, 0.92], ["H", "4e", 0.4361, 0.1734, 0.0283]], "relaxed_in": "r²SCAN+rVV10", "starting_structure": "a calculated one from the Materials Project"}, "values": {"r²SCAN_gap_without_the_coupling_eV": 3.5, "r²SCAN_gap_with_the_coupling_eV": 3.5, "valence_top_at": "near k = (0.12, 0, −0.42)", "conduction_bottom_at": "Γ", "valence_spin_splitting_meV": 0, "valence_spin_splitting_coefficient_α_eV_Å": 0, "conduction_spin_splitting_meV": 0, "conduction_spin_splitting_coefficient_α_eV_Å": 0}, "ground_state": {"method": "r²SCAN+rVV10", "program": "dft", "energy_above_hull_meV_per_atom": 1, "magnetic_order": "none"}, "notes_on_the_results": {"notes": ["Without the coupling, neither edge is a threefold level that lies clear of the other bands, so no split-off energy is given.", "The remaining notes are on the crystal's structure and ground state.", "The crystal's relaxation moved far from the starting structure."]}, "run_times": {"this_property": ["r²SCAN single point, 2 runs (56 atoms): 9 s (24 k-points) and 13 s (80 k-points) on 16 vCPUs (AMD EPYC).", "r²SCAN single point with band energies, 3 runs (56 atoms, 24 k-points): from 13 s (bands at 17 k-points) to 19 s (bands at 72 k-points) on 16 vCPUs (AMD EPYC), summing to 48 s.", "r²SCAN+SOC single point with band energies (56 atoms, 24 k-points, with a search for the band edges over many further k-points): 30 s on 16 vCPUs (AMD EPYC).", "Together these used 27 vCPU-minutes."]}}